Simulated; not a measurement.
{"formula": "ZrGeTe4", "space_group": "Cmc2_1", "property": "relaxed structure and ground state", "method": {"name": "vdW-DF-cx", "program": "VASP 6.6.1", "in_general": "The crystal is relaxed with density functional theory in VASP, a plane-wave PAW code, using vdW-DF-cx, a nonlocal van der Waals functional, with spin. DFT starts from a learned potential's guess (PET-MAD or PET-OMat) where that lies near the starting structure, and from the starting structure too where the guess goes far. A few collinear magnetic orders are tried wherever a moment survives, and the relaxation keeps the starting symmetry unless such an order lowers it. All this is at 0 K, for perfectly ordered crystals, without zero-point energy, spin–orbit coupling or a Hubbard U. VASP gives the energies, forces and stresses, and our own optimiser moves the atoms and the cell, with the stress corrected for the finite cutoff.", "caveats": ["Spin–orbit coupling, which is left out, may narrow or close this gap. In our tests on 257 tellurides, pooled over methods from PBE and r²SCAN to hybrids and G₀W₀, it took 0.2 eV off the gap in the median, and up to 0.6."]}, "values": {"volume_Å3_per_atom": 28.68, "density_g_per_cm3": 6.51, "formation_energy_eV_per_atom": -0.525, "band_gap_eV": 0.14, "least_direct_gap_eV": 0.21, "magnetic_order": "none"}, "structure": {"cell": {"a": 3.969, "b": 15.816, "c": 10.965}, "sites": [["Zr", "4a", 0, 0.1505, 0], ["Ge", "4a", 0, 0.2716, 0.1894], ["Te", "4a", 0, 0.1165, 0.7267], ["Te", "4a", 0, 0.2198, 0.426], ["Te", "4a", 0, 0.3997, 0.6902], ["Te", "4a", 0, 0.4868, 0.4697]], "relaxed_in": "vdW-DF-cx", "starting_structure": "a measured one from the Crystallography Open Database", "before_relaxation": {"space_group": "Cmc2_1", "cell": {"a": 3.979, "b": 15.93, "c": 10.996}, "sites": [["Zr", "4a", 0, 0.1516, 0], ["Ge", "4a", 0, 0.2722, 0.1904], ["Te", "4a", 0, 0.1187, 0.7267], ["Te", "4a", 0, 0.221, 0.4236], ["Te", "4a", 0, 0.4, 0.6875], ["Te", "4a", 0, 0.4846, 0.4709]]}}, "measured": ["Measured at 150 K: a = 3.979 Å, b = 15.930 Å and c = 10.996 Å (Lee et al., Acta Crystallographica E, 2007; COD 2215468). The relaxed volume is 1.2% smaller. In the measured cell, the relaxed fractional coordinates put every atom within 0.04 Å of its measured place."], "notes_on_the_results": {"notes": ["Relaxed ZrGeTe₄: space group Cmc2_1, 12 atoms in the primitive cell, 28.68 Å³ per atom, 6.51 g/cm³", "Neighbours: Zr has 1 Ge at 2.82 Å and 7 Te at 2.96 to 3.04 Å. Ge has 5 Te (2 at 2.69, 1 at 2.72 and 2 at 3.36 Å) and 1 Zr at 2.82 Å [2 more Te at 3.51 Å]. Te1 has 2 Ge at 2.69 Å (95° apart) and 1 Zr at 3.04 Å. Te2 has 1 Ge at 2.72 Å and 2 Zr at 2.97 Å. Te3 has 1 Te at 2.78 Å, 2 Zr at 2.99 Å and 2 Ge at 3.36 Å. Te4 has 1 Te at 2.78 Å and 2 Zr at 2.96 Å. The shortest Zr–Zr distance is 3.97 Å and Ge–Ge 3.97 Å.", "The strongest bonds, judged by their lengths, form layers, and the shortest contact between those is Te–Te at 3.55 Å.", "DFT ends in this structure both from the starting structure and from a learned potential's guess.", "Formation energy: −0.525 eV per atom, from hcp Zr (space group P6_3/mmc), Ge (space group Fd-3m) and trigonal Te (space group P3_121).", "Magnetism: no moments survive from a start with parallel spins.", "Band gap (vdW-DF-cx): 0.14 eV, indirect, from the zone-boundary point k = (0, 1, 0) to the zone-boundary point k = (0, 0, 0.5). The least direct gap is 0.21 eV, at the zone-boundary point k = (0, 1, 0). Spin–orbit coupling, which is left out, may narrow or close this gap. In our tests on 257 tellurides, pooled over methods from PBE and r²SCAN to hybrids and G₀W₀, it took 0.2 eV off the gap in the median, and up to 0.6. Here k is in the reciprocal axes of the conventional cell."]}, "run_times": {"this_calculation": ["VASP, vdW-DF-cx single point, 4 runs (12 atoms): from 87 s (20 k-points, spin-polarised, light settings) to 6.2 min (80 k-points) on 16 vCPUs (AMD EPYC), summing to 11 min.", "The learned potential PET-OMat, finite-difference Hessian to precondition DFT's relaxation, 3 runs (12 atoms): 9 to 12 s each on 4 vCPUs (AMD EPYC), summing to 32 s.", "VASP, vdW-DF-cx relaxation, 3 runs (12 atoms): from 3.8 min (81 k-points, 3 steps) to 8.5 min (48 k-points, 7 steps) on 16 vCPUs, summing to 16 min.", "VASP, vdW-DF-cx single point with band energies (12 atoms, 80 k-points, bands at 119 k-points): 3.4 min on 16 vCPUs (AMD EPYC).", "Together these used 8.1 vCPU-hours."]}}